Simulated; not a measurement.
{"formula": "CaLa2CoSn", "space_group": "P4/mmm", "property": "orbital make-up of the electronic states", "method": {"name": "r²SCAN, with Löwdin's projections of the states", "program": "our DFT code", "known_error": "In our tests on 61 crystals, our DFT code and VASP agreed within 0.05 eV on a centre and 1 point on a share nine times in ten, but another choice of orbitals often changes a share by 10 to 60% of itself, and typically moves a centre by 0.1 eV, or by 0.3 for an early metal's d and 0.7 for a metal's p."}, "notes": ["Our DFT code projects the states on free atoms' orbitals, made orthogonal by Löwdin's method, and our own script averages over energy, so counts and shares are approximate.", "A shell's centre is the mean energy of the middle 80% of its filled states, over all its element's atoms, and its marks are the means around their 10% and 90% points. Its count includes its share of the bonds, so a formally empty shell has one too.", "Energies are from the Fermi level, and states are counted down to −12 eV, or −17 for La 5d, Sn 5s and Sn 5p. A shell may have gaps between its marks, so its centre is a mean and needn't be a level. Weight in a distant band can pull a mark far out, and the centre too.", "Densities of states are of both spins, and are converged to about 5%, except beside narrow peaks and in dips. Those at the Fermi level are averaged over about 0.1 eV, so beside a steep edge they take in its tail.", "The rest of the states lies in shells that aren't named, such as most elements' outer s, or in no orbital, as between the atoms. Most metals' empty p shells aren't projected on, so their neighbours' counts and shares take in part of that weight.", "The empty d shell of Ca is projected on for the shares, and not for the counts.", "The d shells of Ca and La are wide enough to take in part of the neighbours' states, so their weight in the filled states and at the Fermi level can be too high.", "The f shell of La is empty in the free atom, so its count is mixed in from other states, and its weight in the filled states and at the Fermi level depends much on the projection.", "These states are calculated without spin–orbit coupling, which would split Sn 5p.", "The remaining notes are on the crystal's structure and ground state.", "r²SCAN puts the magnetic metals Cr, Fe and Co too low in energy beside many of their compounds, so one that has been made can seem unstable, most of all where that element is among its competing phases."], "values": {"filled_shells": {"La 5d": {"electrons_per_atom": 2.4, "centre_eV": -1.82, "lower_mark_eV": -3.8, "upper_mark_eV": -0.4}, "La 4f": {"electrons_per_atom": 0.2, "centre_eV": -1.32, "lower_mark_eV": -2.3, "upper_mark_eV": -0.3}, "Co 3d": {"electrons_per_atom": 8.1, "centre_eV": -1.9, "lower_mark_eV": -2.5, "upper_mark_eV": -1.0}, "Sn 5s": {"electrons_per_atom": 1.5, "centre_eV": -6.58, "lower_mark_eV": -6.8, "upper_mark_eV": -6.0}, "Sn 5p": {"electrons_per_atom": 3.4, "centre_eV": -1.19, "lower_mark_eV": -2.3, "upper_mark_eV": -0.4}}, "states_at_the_fermi_level_per_eV_per_atom": 0.51, "mean_states_per_eV_per_atom_in_ranges_from_the_fermi_level": {"−1.5 to 0 eV": 0.99, "−0.3 to 0 eV": 0.49, "0 to 0.3 eV": 0.58, "0 to 1.5 eV": 0.7}, "shares_at_the_fermi_level_percent": {"La 5d": 48, "Sn 5p": 15, "Ca 3d": 10, "La 4f": 8, "Co 3d": 7, "the rest": 11}, "states_at_the_fermi_level_per_eV_per_atom_of_its_element": {"Ca 3d": 0.25, "La 5d": 0.61, "La 4f": 0.098, "Co 3d": 0.19, "Sn 5s": 0.008, "Sn 5p": 0.39}}, "structure": {"cell": {"a": 5.154, "c": 5.411}, "sites": [["Ca", "1a", 0, 0, 0], ["La", "2e", 0, 0.5, 0.5], ["Co", "1b", 0, 0, 0.5], ["Sn", "1c", 0.5, 0.5, 0]], "relaxed_in": "r²SCAN", "starting_structure": "a calculated one from the Alexandria database"}, "ground_state": {"method": "r²SCAN", "program": "our DFT code", "energy_above_hull_meV_per_atom": 128, "magnetic_order": "none"}, "notes_on_the_results": {"notes": ["Within 1.5 eV of the Fermi level the density of states, per eV and atom and averaged over about 0.1 eV, is highest (1.58) at −1.35 eV. It stays above half of that from −2.53 to −0.48 eV, which reaches beyond those 1.5 eV. Within 1.5 eV of the Fermi level it is lowest (0.48) at −0.10 eV."]}, "run_times": {"this_property": ["Our DFT code, r²SCAN single point with density of states, 2 runs (5 atoms, 7×7×7 k-mesh, 2,028-point k-mesh for the density of states): 46 to 66 s each on 4 vCPUs (Intel Xeon).", "Of these, the runs added for the analysis of the shells (methods run: r²SCAN) used 3.1 vCPU-minutes.", "Of these, the runs added for the analysis of the Fermi level (methods run: r²SCAN) used 4.4 vCPU-minutes.", "A calculation may also rest on runs that weren't added for it."]}}